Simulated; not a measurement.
{"formula": "La4NiB14", "space_group": "P4/mnc", "property": "electric field gradients and quadrupole couplings", "method": {"name": "r²SCAN", "program": "our DFT code", "known_error": "In our tests on 74 crystals, 83 quadrupole couplings of various elements lay typically 10% from the measured ones, and within 25% four times in five, though small ones can be far off."}, "notes": ["The gradients are for atoms at rest. Vzz is the tensor's principal value of largest size. A coupling is the size of eQVzz/h, for the isotope's tabulated quadrupole moment Q (Stone, IAEA, INDC(NDS)-0833, 2021). A site's number counts its element's sites in the structure's order.", "The gradient at Ni is less sure than the known error says. In our repeats of gradients over 0.3 × 10²¹ V/m² that passed our other checks, our DFT code's and VASP's sizes differed by over a quarter at 17 of 48 sites of Ni and 12 of 44 of Ir, against 4% of all others."], "caution": "Some of these results are doubtful; see the notes after them.", "structure": {"cell": {"a": 7.471, "c": 7.947}, "sites": [["La", "8h", 0.1908, 0.3293, 0], ["Ni", "2a", 0, 0, 0], ["B", "4e", 0, 0, 0.3886], ["B", "8g", 0.0944, 0.5944, 0.25], ["B", "16i", 0.0403, 0.8301, 0.2361]], "relaxed_in": "r²SCAN", "starting_structure": "a guess, made by putting other elements into another crystal's structure, and relaxing or resizing it with learned potentials"}, "values": {"sites": {"La": {"Vzz_1e21_V_per_m2": -7.12, "asymmetry": 0.68, "isotope": "139La", "quadrupole_coupling_size_MHz": 35.5, "highest_NQR_line_MHz": 7.23}, "Ni": {"Vzz_1e21_V_per_m2": 3.58, "asymmetry": 0.0, "isotope": "61Ni", "quadrupole_coupling_size_MHz": 14.0, "highest_NQR_line_MHz": 7.02}, "B1": {"Vzz_1e21_V_per_m2": -0.32, "asymmetry": 0.0, "Vzz_axis": "along c (towards a neighbouring B)", "isotope": "11B", "quadrupole_coupling_size_MHz": 0.315, "highest_NQR_line_MHz": 0.158}, "B2": {"Vzz_1e21_V_per_m2": -0.78, "asymmetry": 0.91, "Vzz_axis": "at 34° to its shortest bond (to B)", "isotope": "11B", "quadrupole_coupling_size_MHz": 0.764, "highest_NQR_line_MHz": 0.431}, "B3": {"Vzz_1e21_V_per_m2": -0.59, "asymmetry": 0.57, "Vzz_axis": "at 37° to its shortest bond (to B)", "isotope": "11B", "quadrupole_coupling_size_MHz": 0.581, "highest_NQR_line_MHz": 0.306}}}, "ground_state": {"method": "r²SCAN", "program": "our DFT code", "energy_above_hull_meV_per_atom": 85, "magnetic_order": "none"}, "notes_on_the_results": {"notes": ["By Löwdin's projections, B1's p orbital along the axis of Vzz holds 0.86 electrons, and the two across it 0.79 each on average; B2's p orbital along the axis of Vzz holds 0.87 electrons, and the two across it 0.81 each on average; B3's p orbital along the axis of Vzz holds 0.85 electrons, and the two across it 0.81 each on average. These counts move charge from anions to cations, so they compare only between sites with like neighbours, and to about 0.03 electron. In our tests an imbalance of under 0.2 electron followed the gradient poorly.", "At La and Ni, a coarser mesh of k-points may change the gradient by up to a quarter, or by 0.04 × 10²¹ V/m² where it is small.", "Where the asymmetry is near 1, Vzz's sign and axis say little."]}, "run_times": {"this_property": ["Our DFT code, r²SCAN single point with electric field gradients, 2 runs (38 atoms): 25 s (128 k-points) and 36 s (250 k-points) on 16 vCPUs (Intel Xeon).", "Our DFT code, r²SCAN single point (38 atoms, 200 k-points): 32 s on 16 vCPUs (Intel Xeon).", "Together these used 25 vCPU-minutes."]}}